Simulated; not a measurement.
{"formula": "Ba5B4O10F2", "space_group": "C2/c", "property": "relaxed structure and formation energy", "method": {"name": "r²SCAN", "program": "dft", "known_error": "On oxides and halides in our tests, it missed measured formation enthalpies by 0.07 eV per atom and volumes by 1% on average. Its competing phases and elements may have used one too. Put on one zero, their energies agreed within 0.13 meV per atom in nine of ten, but about one magnetic run in fifty ended in another state."}, "notes": ["A learned potential took the relaxation's first steps, and DFT finished it. No distortion of lower symmetry was looked for, except any that an order of spins or orbitals brings, so the crystal may be unstable against one.", "The hull is built from a list of measured and predicted phases of these elements, in the same method. Most of those were relaxed by a learned potential and then loosely by DFT, which in a few left the potential's cell as it was.", "A label such as Ba1 counts that element's sites, in the structure's order.", "The formation energy is relative to bcc Ba, α-rhombohedral B, O₂ molecules and F₂ molecules.", "Our list of phases has no other structure of this formula, so none was compared.", "The gap in r²SCAN is typically 20 to 30% too narrow, by our tests."], "structure": {"cell": {"a": 20.719, "b": 7.129, "c": 8.594, "beta": 95.05}, "sites": [["Ba", "4e", 0, 0.0537, 0.25], ["Ba", "8f", 0.0851, 0.3838, 0.607], ["Ba", "8f", 0.1998, 0.1127, 0.3065], ["B", "8f", 0.0943, 0.1828, 0.994], ["B", "8f", 0.1882, 0.3685, 0.9155], ["O", "8f", 0.0417, 0.2681, 0.9186], ["O", "8f", 0.0958, -0.0008, 0.54], ["O", "8f", 0.1503, 0.2983, 0.0346], ["O", "8f", 0.187, 0.2637, 0.7833], ["O", "8f", 0.2204, 0.469, 0.4414], ["F", "8f", 0.0805, 0.3235, 0.3033]], "relaxed_in": "r²SCAN", "before_relaxation": {"source": "a measured one from the Crystallography Open Database", "space_group": "C2/c", "cell": {"a": 20.726, "b": 7.115, "c": 8.589, "beta": 95.05}, "sites": [["Ba", "4e", 0, 0.0555, 0.25], ["Ba", "8f", 0.0851, 0.384, 0.608], ["Ba", "8f", 0.1998, 0.1133, 0.3075], ["B", "8f", 0.0943, 0.18, 0.9949], ["B", "8f", 0.189, 0.369, 0.918], ["O", "8f", 0.0413, 0.265, 0.9216], ["O", "8f", 0.0964, 0.0002, 0.5401], ["O", "8f", 0.1506, 0.2968, 0.0368], ["O", "8f", 0.1873, 0.2628, 0.7848], ["O", "8f", 0.2196, 0.4682, 0.4419], ["F", "8f", 0.0796, 0.3262, 0.304]]}}, "values": {"formation_energy_eV_per_atom": -3.159, "energy_above_hull_meV_per_atom": 0, "cohesive_energy_eV_per_atom": 6.26, "band_gap_eV": 5.29, "gap_is_direct": false, "least_direct_gap_eV": 5.31, "density_g_per_cm3": 4.87, "volume_Å3_per_atom": 15.05, "magnetic_order": "none", "dimensions_of_bonding": 3, "is_polar": false, "nearest_neighbours_Å": {"B–O": 1.35, "Ba–F": 2.56, "Ba–O": 2.63}, "neighbours": {"Ba1": "2 F at 2.56 Å and 6 O (2 at 2.81, 2 at 2.82 and 2 at 3.07 Å) [2 more O at 3.41 Å]", "Ba2": "6 O at 2.63 to 3.06 Å and 2 F at 2.64 and 2.69 Å [1 more O at 3.31 Å]", "Ba3": "8 O at 2.67 to 3.18 Å and 1 F at 2.89 Å [1 more O at 3.72 Å]", "B1 and B2": "3 O at 1.35 to 1.44 Å", "O1": "1 B at 1.36 Å and 4 Ba at 2.74 to 3.06 Å", "O2": "1 B at 1.36 Å and 5 Ba at 2.81 to 3.18 Å", "O3": "2 B at 1.43 and 1.44 Å (120° apart) and 2 Ba at 2.74 and 2.80 Å", "O4 and O5": "1 B at 1.35 to 1.36 Å and 3 Ba at 2.63 to 2.99 Å", "F": "4 Ba at 2.56 to 2.89 Å"}, "shortest_distances_of_other_pairs_Å": {"Ba–B": 3.14, "Ba–Ba": 3.84}, "lowest_mixture_of_other_formulas": [{"formula": "Ba5(BO3)3F", "space_group": "Pnma", "share_of_atoms": 0.653, "formation_energy_eV_per_atom": -3.139}, {"formula": "Ba3B6O11F2", "space_group": "P2_1", "share_of_atoms": 0.299, "formation_energy_eV_per_atom": -3.041, "structure_is_from": "the Materials Project"}, {"formula": "BaF2", "space_group": "Fm-3m", "share_of_atoms": 0.048, "formation_energy_eV_per_atom": -4.183, "structure_is_from": "the Materials Project"}], "energy_above_that_mixture_meV_per_atom": 0}, "measured": ["Measured at an unlisted temperature: a = 20.726 Å, b = 7.115 Å, c = 8.589 Å and β = 95.05° (Alekel and Keszler, Journal of Solid State Chemistry, 1993; COD 1511479). The relaxed volume is 0.2% larger. In the measured cell, the relaxed fractional coordinates put every atom within 0.04 Å of its measured place.", "Measured: volume 15.02 Å³/atom (diffraction)."], "notes_on_the_results": {"notes": ["Through its 6 O and 2 F, Ba1 shares faces with 4 Ba, edges with 4 Ba and 2 B, and corners with 8 Ba and 2 B. Through its 6 O and 2 F, Ba2 shares a face with 1 Ba, edges with 8 Ba and 1 B, and corners with 3 Ba and 5 B. Through its 8 O and 1 F, Ba3 shares a face with 1 Ba, edges with 8 Ba and 2 B, and corners with 3 Ba and 5 B. Through its 3 O, B1 shares edges with 3 Ba, and corners with 5 Ba and 1 B (B–O–B 120°). Through its 3 O, B2 shares an edge with 1 Ba, and corners with 6 Ba and 1 B (B–O–B 120°).", "The relaxed crystal is itself among the listed phases, one from the Materials Project, and the Materials Project or the COD lists a sample in its space group.", "No moments survive from a start with parallel spins.", "The band gap is indirect, from the zone-boundary point k = (1, 0, 0) to Γ. The least direct gap lies at Γ. Here k is in the reciprocal axes of the conventional cell."]}, "run_times": {"relaxation_and_ground_state": ["The learned potential PET-MAD, first guess at the structure, which DFT may not use (42 atoms): 23 s on 4 vCPUs (Intel Xeon).", "r²SCAN single point, 2 runs (42 atoms): 23 s (16 k-points, spin-polarised) and 70 s (72 k-points) on 4 vCPUs.", "r²SCAN relaxation (42 atoms, 16 k-points, 6 steps): 4 s on one H100 GPU.", "r²SCAN single point with band energies (42 atoms, 16 k-points, bands at 51 k-points): 3 s on one H100 GPU.", "r²SCAN single point with band energies (42 atoms, 16 k-points, bands at 10 k-points): 39 s on 4 vCPUs (Intel Xeon 6975P-C).", "Together these used 10 vCPU-minutes and 7 s of an H100."]}}